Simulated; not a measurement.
{"formula": "Sr2Zn4In3Ga", "space_group": "P-4m2", "property": "orbital make-up of the electronic states", "method": {"name": "r²SCAN, with Löwdin's projections of the states", "program": "our DFT code", "known_error": "In our tests on 61 crystals, our DFT code and VASP agreed within 0.05 eV on a centre and 1 point on a share nine times in ten, but another choice of orbitals often changes a share by 10 to 60% of itself, and typically moves a centre by 0.1 eV, or by 0.3 for an early metal's d and 0.7 for a metal's p."}, "notes": ["Our DFT code projects the states on free atoms' orbitals, made orthogonal by Löwdin's method, and our own script averages over energy, so counts and shares are approximate.", "A shell's centre is the mean energy of the middle 80% of its filled states, over all its element's atoms, and its marks are the means around their 10% and 90% points. Its count includes its share of the bonds, so a formally empty shell has one too.", "In our tests against measurement (in arXiv:1505.05245 and arXiv:2007.11150), r²SCAN put the d states of Zn and Cd 1.6 to 3.2 eV too high.", "Energies are from the Fermi level, and states are counted down to −17 eV. A shell may have gaps between its marks, so its centre is a mean and needn't be a level. Weight in a distant band can pull a mark far out, and the centre too.", "Densities of states are of both spins, and are converged to about 5%, except beside narrow peaks and in dips. Those at the Fermi level are averaged over about 0.1 eV, so beside a steep edge they take in its tail.", "The rest of the states lies in shells that aren't named, such as most elements' outer s, or in no orbital, as between the atoms. Most metals' empty p shells aren't projected on, so their neighbours' counts and shares take in part of that weight.", "The empty d shell of Sr is projected on for the shares, and not for the counts.", "The d shell of Sr is wide enough to take in part of the neighbours' states, so its weight at the Fermi level can be too high.", "These states are calculated without spin–orbit coupling, which would split In 5p."], "structure": {"cell": {"a": 4.508, "c": 11.353}, "sites": [["Sr", "2g", 0, 0.5, 0.2527], ["Zn", "1a", 0, 0, 0], ["Zn", "1b", 0.5, 0.5, 0], ["Zn", "2g", 0, 0.5, 0.6313], ["In", "1c", 0.5, 0.5, 0.5], ["In", "2g", 0, 0.5, 0.8662], ["Ga", "1d", 0, 0, 0.5]], "relaxed_in": "r²SCAN", "starting_structure": "a calculated one from the Alexandria database"}, "values": {"filled_shells": {"Zn 3d": {"electrons_per_atom": 10.0, "centre_eV": -7.45, "lower_mark_eV": -7.7, "upper_mark_eV": -7.2}, "In 5s": {"electrons_per_atom": 1.5, "centre_eV": -5.61, "lower_mark_eV": -8.3, "upper_mark_eV": -2.0}, "In 5p": {"electrons_per_atom": 3.1, "centre_eV": -2.25, "lower_mark_eV": -6.2, "upper_mark_eV": -0.4}, "Ga 4s": {"electrons_per_atom": 1.5, "centre_eV": -5.87, "lower_mark_eV": -8.8, "upper_mark_eV": -2.0}, "Ga 4p": {"electrons_per_atom": 2.8, "centre_eV": -2.58, "lower_mark_eV": -6.9, "upper_mark_eV": -0.5}}, "states_at_the_fermi_level_per_eV_per_atom": 0.38, "mean_states_per_eV_per_atom_in_ranges_from_the_fermi_level": {"−1.5 to 0 eV": 0.47, "−0.3 to 0 eV": 0.4, "0 to 0.3 eV": 0.33, "0 to 1.5 eV": 0.26}, "shares_at_the_fermi_level_percent": {"In 5p": 44, "Sr 4d": 24, "Ga 4p": 12, "In 5s": 4, "Ga 4s": 2, "Zn 3d": 1, "the rest": 13}, "states_at_the_fermi_level_per_eV_per_atom_of_its_element": {"Sr 4d": 0.46, "Zn 3d": 0.012, "In 5s": 0.048, "In 5p": 0.57, "Ga 4s": 0.083, "Ga 4p": 0.44}}, "ground_state": {"method": "r²SCAN", "program": "our DFT code", "energy_above_hull_meV_per_atom": 67, "magnetic_order": "none"}, "notes_on_the_results": {"notes": ["Within 1.5 eV of the Fermi level the density of states, per eV and atom and averaged over about 0.1 eV, is highest (0.56) at −0.95 eV. It stays above half of that from −2.78 to +0.68 eV, which reaches beyond those 1.5 eV. Within 1.5 eV of the Fermi level it is lowest (0.11) at +1.45 eV."]}, "run_times": {"this_property": ["Our DFT code, r²SCAN single point with density of states, 2 runs (10 atoms, 192 k-points, 1,350-point k-mesh for the density of states): 35 s each on 16 vCPUs (AMD EPYC).", "Of these, the runs added for the analysis of the shells (methods run: r²SCAN) used 9.3 vCPU-minutes.", "Of these, the runs added for the analysis of the Fermi level (methods run: r²SCAN) used 9.3 vCPU-minutes.", "A calculation may also rest on runs that weren't added for it."]}}